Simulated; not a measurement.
{"formula": "TiAl", "space_group": "P4/mmm", "property": "dilute substitutional solute", "of": {"solute": "Cr"}, "method": {"name": "r²SCAN supercell, relaxed in a fixed cell and corrected for its strain", "program": "dft", "known_error": "In pure non-magnetic metals, plain r²SCAN missed 22 measured heats of solution by 0.13 eV on average and up to 0.5, 32 changes of volume by 0.6 Å³ and up to 3.8, with transition metals' the worst, and 18 bindings with a vacancy by 0.07 eV and up to 0.2, and all three heats at saturation were 0.3 to 0.7 eV too high; no compound was checked; no magnet was checked in this functional."}, "notes": ["Those differ slightly, which adds to the error of any difference between the runs, and can by itself fail a check.", "One atom of Cr took the place of one of Al or Ti in an antiferromagnetic supercell of 48 atoms that repeats every 9.4 Å, and the atoms were relaxed in the fixed cell. Each of two unlike sites was calculated.", "No site between the atoms was calculated. Each relaxation kept its starting symmetry, so a lower form with less would have been missed. Zero-point motion and the entropy of vibrations are left out."], "caution": "Some of these results are doubtful; see the notes after them.", "structure": {"cell": {"a": 2.81, "c": 4.075}, "sites": [["Ti", "1a", 0, 0, 0], ["Al", "1d", 0.5, 0.5, 0.5]], "relaxed_in": "r²SCAN", "starting_structure": "a calculated one from the Materials Project"}, "values": {"heat_of_solution_from_its_element_eV": null, "heat_of_solution_at_saturation_eV": null, "change_of_volume_Å3_per_solute_atom": null}, "ground_state": {"method": "r²SCAN", "program": "dft", "energy_above_hull_meV_per_atom": 0, "magnetic_order": "antiferromagnetic", "kind_of_order_is_decided_in_this_method": false}, "notes_on_the_results": {"notes": ["With the Cr on Al, a check fails. It changes the moments of atoms over 5.7 Å away by up to 0.9 μB, so the supercell has left the crystal's magnetic state. So the numbers below are only as calculated, and none counts as a value.", "Its heat of solution on Al is 0.27 eV, counted from antiferromagnetic bcc Cr (space group Im-3m). That is for the growth of the host that favours the solute most, with a chemical potential, counted from the element at 0 K, of −0.74 eV for Al, in equilibrium with solid Ti₃Al from the Materials Project. It would be 0.42 eV on Ti, in the growth that favours each. So those differences aren't site preferences. In a growth in which the host is poorest in Al, the Cr prefers the site of Al to that of Ti by 0.37 eV. In a growth in which the host is poorest in Ti, the Cr prefers the site of Ti to that of Al by 0.08 eV. At saturation the heat on Al is 0.34 eV, with chemical potentials, counted from the elements at 0 K, of −0.07 eV for Cr and −0.74 eV for Al, in equilibrium with solid Ti₃Cr₃Al₂ from our own calculations and solid Ti₃Al from the Materials Project. That heat depends on how stable solid Ti₃Cr₃Al₂ really is, for which only a predicted structure was used. The higher that is, the less dissolves. r²SCAN puts the magnetic metal Cr too low in energy beside many of its compounds, so a heat that is counted from it may be some tenths of an eV too high, above all where the solute loses its moment.", "Relaxing moves the nearest atoms: 4 Al by 0.03 Å inwards on average; 8 Ti by 0.02 Å inwards on average. By the cell's stress and the host's bulk modulus, each atom of Cr would swell the crystal by 2.2 Å³, or 14% of a mean atom's volume. The Cr has a moment of 3.02 μB. A real solute's may fluctuate or be screened, which this calculation can't show, and its size and heat depend on it. The cell has a net moment of 2.00 μB, against the solute's.", "The remaining notes are on the crystal's structure and ground state.", "The magnetic order is undecided, since the lowest states are too close to rank with confidence. Only some starts reach its moments, and DFT often gives such a metal moments that the real one lacks, so this one's may not be real."]}, "run_times": {"this_property": ["Choice of a supercell: 3 s on 16 vCPUs (AMD EPYC).", "r²SCAN single point, 6 runs (spin-polarised): from 29 s (4 atoms, 2,520 k-points) to 6.2 min (48 atoms, 210 k-points) on 16 vCPUs (AMD EPYC), summing to 11 min.", "r²SCAN relaxation in a fixed cell, 4 runs (48 atoms, 3×3×3 k-mesh, spin-polarised): from 75 s to 2.4 min (both of those: 4 steps) on 16 vCPUs (AMD EPYC), summing to 7.2 min.", "r²SCAN single point, 3 runs (48 atoms, spin-polarised): from 22 min (3×3×3 k-mesh) to 2.8 h (210 k-points) on 16 vCPUs (AMD EPYC), summing to 3.7 h.", "r²SCAN relaxation in a fixed cell, with its SCF unconverged (48 atoms, 3×3×3 k-mesh, spin-polarised): 12 min on 16 vCPUs (AMD EPYC).", "r²SCAN relaxation in a fixed cell (48 atoms, 3×3×3 k-mesh, spin-polarised, 4 steps): 28 min on 32 vCPUs (AMD EPYC).", "Together these used 83 vCPU-hours.", "Its runs, timed or not, include those on the perfect crystal, but not any shared ones behind its elements' energies and its competing phases."]}}